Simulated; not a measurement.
{"material": "amorphous B₂Sr₂O₅ on GaN", "family": "amorphous insulators on GaN and silicon carbide", "design": {"channel": "GaN", "host": "Sr", "guest": "B", "share": 0.5, "nitrogen": 0}, "what": "one periodic stack of amorphous B₂Sr₂O₅ and GaN(0001), with two interfaces", "formula": "Ga120Sr26B26H18N120O74", "method": "Quenched from the melt with the learned potential PET-MAD, and partly relaxed in r²SCAN with the channel's inner planes held. The barriers use this stack's line-up, HSE06 edges for the channel, and dielectric-dependent PBE0 edges for the vibrating glass. The channel is two mirrored halves, whose backs are capped with hydrogen and face each other across a gap.", "check_against_measurements": {"summary": "Barriers for holes were compared with 18 photoemission values from three groups, mostly of simple oxides on GaN. A change of insulator within one group's values was 0.63 eV off, against 1.03 eV for predicting no change, but among the metal oxides alone it was hardly better than predicting no change. Barriers for electrons failed the same check (1.6 eV off, no better than no change), and oxynitrides, the interface's own dipole and the other properties are unchecked.", "properties": {"barrier for holes": {"bar": "missed, with an error in a change of 0.63 eV, where 0.5 was allowed and predicting no change gives 1.03", "least_change_taken_as_resolved": "0.65 eV"}}, "failed": {"barrier for electrons": "an error in a change of 1.63 eV, against a bar of 0.50 and 1.60 for predicting no change"}}, "known_limit": "Against 12 measured cases on GaN and SiC, ten of this method's conduction edges were within about 0.8 eV, as often high as low. MgO's was about 3 eV too low, and that of an oxide of Al and Ti 1.5 eV too high. So a change in the barrier for electrons between insulators was no better than predicting none.", "caveats": ["By our own rule, a cell is partly crystallised if its cations' strongest Bragg peak is over half a perfect crystal's. Glassy ones have 0.15 to 0.4 of it, and some lie between.", "The hybrid's gaps of these glasses can miss those of real films by about 2 eV either way. Silica's is 9.9 eV against a measured 8.9 (Afanas'ev and Stesmans, 2000), and MgO's barriers on GaN are 2.3 eV for holes and 0.1 for electrons, against a measured 1.2 and 2.8 (Supardan and colleagues, 2019)."], "quench_ps": 13.8, "partly_crystallised": false, "strongest_bragg_peak_of_the_cations": 0.195, "barriers_ev": {"electrons": 2.428, "holes": 1.147}, "r2scan_gap_at_one_k_point_ev": 0.32, "largest_force_left_ev_angstrom": 0.31, "structure_from_learned_potential": {"lattice_angstrom": [[9.567, 5.524, 0.0], [-9.567, 5.524, 0.0], [0.0, 0.0, 48.969]], "sites_fractional": [["Ga", 0.0211, 0.5036, 0.5736], ["Ga", 0.167, 0.8352, 0.5639], ["Ga", 0.9989, 0.0016, 0.5719], ["Ga", 0.1645, 0.325, 0.5717], ["Ga", 0.3123, 0.6492, 0.5743], ["Ga", 0.3343, 0.1576, 0.5741], ["Ga", 0.4959, 0.4939, 0.5769], ["Ga", 0.6636, 0.8198, 0.5762], ["Ga", 0.4971, 0.9925, 0.574], ["Ga", 0.6764, 0.3278, 0.5747], ["Ga", 0.841, 0.6618, 0.5763], ["Ga", 0.8286, 0.1584, 0.5724], ["N", 0.1667, 0.671, 0.5564], ["N", 0.3372, 0.9973, 0.558], ["N", 0.1713, 0.1617, 0.5592], ["N", 0.3302, 0.4939, 0.5601], ["N", 0.4916, 0.8202, 0.5629], ["N", 0.5044, 0.3274, 0.5628], ["N", 0.6696, 0.6562, 0.5615], ["N", 0.8279, 0.9919, 0.5601], ["N", 0.6619, 0.1576, 0.5597], ["N", 0.8438, 0.4962, 0.5617], ["N", 0.9984, 0.8339, 0.5599], ["N", 0.9971, 0.3266, 0.56], ["Ga", 0.1669, 0.6653, 0.5177], ["Ga", 0.3364, 0.0022, 0.5186], ["Ga", 0.1679, 0.1662, 0.5197], ["Ga", 0.334, 0.4996, 0.5204], ["Ga", 0.499, 0.8312, 0.5216], ["Ga", 0.5012, 0.3335, 0.5216], ["Ga", 0.6667, 0.6648, 0.5216], ["Ga", 0.8315, 0.9984, 0.5203], ["Ga", 0.6659, 0.1659, 0.5201], ["Ga", 0.8348, 0.4998, 0.5212], ["Ga", 0.9968, 0.8328, 0.5192], ["Ga", 0.9992, 0.3324, 0.52], ["N", 0.0, 0.5, 0.5069], ["N", 0.1667, 0.8333, 0.5069], ["N", 0.0, 0.0, 0.5069], ["N", 0.1667, 0.3333, 0.5069], ["N", 0.3333, 0.6667, 0.5069], ["N", 0.3333, 0.1667, 0.5069], ["N", 0.5, 0.5, 0.5069], ["N", 0.6667, 0.8333, 0.5069], ["N", 0.5, 0.0, 0.5069], ["N", 0.6667, 0.3333, 0.5069], ["N", 0.8333, 0.6667, 0.5069], ["N", 0.8333, 0.1667, 0.5069], ["Ga", 0.0, 0.5, 0.4669], ["Ga", 0.1667, 0.8333, 0.4669], ["Ga", 0.0, 0.0, 0.4669], ["Ga", 0.1667, 0.3333, 0.4669], ["Ga", 0.3333, 0.6667, 0.4669], ["Ga", 0.3333, 0.1667, 0.4669], ["Ga", 0.5, 0.5, 0.4669], ["Ga", 0.6667, 0.8333, 0.4669], ["Ga", 0.5, 0.0, 0.4669], ["Ga", 0.6667, 0.3333, 0.4669], ["Ga", 0.8333, 0.6667, 0.4669], ["Ga", 0.8333, 0.1667, 0.4669], ["N", 0.1667, 0.6667, 0.4538], ["N", 0.3333, 1.0, 0.4538], ["N", 0.1667, 0.1667, 0.4538], ["N", 0.3333, 0.5, 0.4538], ["N", 0.5, 0.8333, 0.4538], ["N", 0.5, 0.3333, 0.4538], ["N", 0.6667, 0.6667, 0.4538], ["N", 0.8333, 1.0, 0.4538], ["N", 0.6667, 0.1667, 0.4538], ["N", 0.8333, 0.5, 0.4538], ["N", 0.0, 0.8333, 0.4538], ["N", 1.0, 0.3333, 0.4538], ["Ga", 0.1667, 0.6667, 0.4139], ["Ga", 0.3333, 1.0, 0.4139], ["Ga", 0.1667, 0.1667, 0.4139], ["Ga", 0.3333, 0.5, 0.4139], ["Ga", 0.5, 0.8333, 0.4139], ["Ga", 0.5, 0.3333, 0.4139], ["Ga", 0.6667, 0.6667, 0.4139], ["Ga", 0.8333, 1.0, 0.4139], ["Ga", 0.6667, 0.1667, 0.4139], ["Ga", 0.8333, 0.5, 0.4139], ["Ga", 0.0, 0.8333, 0.4139], ["Ga", 1.0, 0.3333, 0.4139], ["N", 0.0, 0.5, 0.4008], ["N", 0.1667, 0.8333, 0.4008], ["N", 0.0, 0.0, 0.4008], ["N", 0.1667, 0.3333, 0.4008], ["N", 0.3333, 0.6667, 0.4008], ["N", 0.3333, 0.1667, 0.4008], ["N", 0.5, 0.5, 0.4008], ["N", 0.6667, 0.8333, 0.4008], ["N", 0.5, 0.0, 0.4008], ["N", 0.6667, 0.3333, 0.4008], ["N", 0.8333, 0.6667, 0.4008], ["N", 0.8333, 0.1667, 0.4008], ["Ga", 0.0, 0.5, 0.3608], ["Ga", 0.1667, 0.8333, 0.3608], ["Ga", 0.0, 0.0, 0.3608], ["Ga", 0.1667, 0.3333, 0.3608], ["Ga", 0.3333, 0.6667, 0.3608], ["Ga", 0.3333, 0.1667, 0.3608], ["Ga", 0.5, 0.5, 0.3608], ["Ga", 0.6667, 0.8333, 0.3608], ["Ga", 0.5, 0.0, 0.3608], ["Ga", 0.6667, 0.3333, 0.3608], ["Ga", 0.8333, 0.6667, 0.3608], ["Ga", 0.8333, 0.1667, 0.3608], ["N", 0.1667, 0.6667, 0.3477], ["N", 0.3333, 1.0, 0.3477], ["N", 0.1667, 0.1667, 0.3477], ["N", 0.3333, 0.5, 0.3477], ["N", 0.5, 0.8333, 0.3477], ["N", 0.5, 0.3333, 0.3477], ["N", 0.6667, 0.6667, 0.3477], ["N", 0.8333, 1.0, 0.3477], ["N", 0.6667, 0.1667, 0.3477], ["N", 0.8333, 0.5, 0.3477], ["N", 0.0, 0.8333, 0.3477], ["N", 1.0, 0.3333, 0.3477], ["H", 0.3333, 1.0, 0.3269], ["H", 0.1667, 0.1667, 0.3269], ["H", 0.3333, 0.5, 0.3269], ["H", 0.5, 0.8333, 0.3269], ["H", 0.6667, 0.6667, 0.3269], ["H", 0.6667, 0.1667, 0.3269], ["H", 0.8333, 0.5, 0.3269], ["H", 0.0, 0.8333, 0.3269], ["H", 1.0, 0.3333, 0.3269], ["Ga", 0.9971, 0.496, 0.001], ["Ga", 0.1659, 0.8344, 0.0026], ["Ga", 0.9994, 0.9989, 0.0016], ["Ga", 0.1636, 0.3341, 0.9999], ["Ga", 0.3305, 0.6698, 0.9983], ["Ga", 0.3333, 0.173, 0.0013], ["Ga", 0.499, 0.5006, 0.0004], ["Ga", 0.6609, 0.8326, 0.9964], ["Ga", 0.5004, 0.0036, 0.9972], ["Ga", 0.6647, 0.3305, 0.0076], ["Ga", 0.8325, 0.67, 0.0007], ["Ga", 0.8326, 0.1653, 0.002], ["N", 0.1609, 0.6646, 0.0132], ["N", 0.3331, 0.0038, 0.0127], ["N", 0.1639, 0.1678, 0.0132], ["N", 0.3316, 0.5005, 0.0123], ["N", 0.498, 0.8373, 0.0121], ["N", 0.5012, 0.3357, 0.0148], ["N", 0.665, 0.6682, 0.0123], ["N", 0.8304, 0.997, 0.0124], ["N", 0.6673, 0.1656, 0.0142], ["N", 0.8314, 0.501, 0.0128], ["N", 0.9988, 0.8336, 0.0153], ["N", 0.9978, 0.3326, 0.0151], ["Ga", 0.1668, 0.6663, 0.0531], ["Ga", 0.3343, 0.0007, 0.0528], ["Ga", 0.1658, 0.167, 0.0532], ["Ga", 0.3327, 0.5004, 0.0525], ["Ga", 0.5001, 0.8339, 0.0518], ["Ga", 0.4987, 0.334, 0.0545], ["Ga", 0.6665, 0.6678, 0.0524], ["Ga", 0.8322, 0.9983, 0.0527], ["Ga", 0.6664, 0.1641, 0.0541], ["Ga", 0.8352, 0.5021, 0.0538], ["Ga", 0.0002, 0.8336, 0.0541], ["Ga", 0.0002, 0.3332, 0.0539], ["N", 0.0, 0.5, 0.0661], ["N", 0.1667, 0.8333, 0.0661], ["N", 0.0, 0.0, 0.0661], ["N", 0.1667, 0.3333, 0.0661], ["N", 0.3333, 0.6667, 0.0661], ["N", 0.3333, 0.1667, 0.0661], ["N", 0.5, 0.5, 0.0661], ["N", 0.6667, 0.8333, 0.0661], ["N", 0.5, 0.0, 0.0661], ["N", 0.6667, 0.3333, 0.0661], ["N", 0.8333, 0.6667, 0.0661], ["N", 0.8333, 0.1667, 0.0661], ["Ga", 0.0, 0.5, 0.1061], ["Ga", 0.1667, 0.8333, 0.1061], ["Ga", 0.0, 0.0, 0.1061], ["Ga", 0.1667, 0.3333, 0.1061], ["Ga", 0.3333, 0.6667, 0.1061], ["Ga", 0.3333, 0.1667, 0.1061], ["Ga", 0.5, 0.5, 0.1061], ["Ga", 0.6667, 0.8333, 0.1061], ["Ga", 0.5, 0.0, 0.1061], ["Ga", 0.6667, 0.3333, 0.1061], ["Ga", 0.8333, 0.6667, 0.1061], ["Ga", 0.8333, 0.1667, 0.1061], ["N", 0.1667, 0.6667, 0.1191], ["N", 0.3333, 1.0, 0.1191], ["N", 0.1667, 0.1667, 0.1191], ["N", 0.3333, 0.5, 0.1191], ["N", 0.5, 0.8333, 0.1191], ["N", 0.5, 0.3333, 0.1191], ["N", 0.6667, 0.6667, 0.1191], ["N", 0.8333, 1.0, 0.1191], ["N", 0.6667, 0.1667, 0.1191], ["N", 0.8333, 0.5, 0.1191], ["N", 0.0, 0.8333, 0.1191], ["N", 1.0, 0.3333, 0.1191], ["Ga", 0.1667, 0.6667, 0.1591], ["Ga", 0.3333, 1.0, 0.1591], ["Ga", 0.1667, 0.1667, 0.1591], ["Ga", 0.3333, 0.5, 0.1591], ["Ga", 0.5, 0.8333, 0.1591], ["Ga", 0.5, 0.3333, 0.1591], ["Ga", 0.6667, 0.6667, 0.1591], ["Ga", 0.8333, 1.0, 0.1591], ["Ga", 0.6667, 0.1667, 0.1591], ["Ga", 0.8333, 0.5, 0.1591], ["Ga", 0.0, 0.8333, 0.1591], ["Ga", 1.0, 0.3333, 0.1591], ["N", 0.0, 0.5, 0.1722], ["N", 0.1667, 0.8333, 0.1722], ["N", 0.0, 0.0, 0.1722], ["N", 0.1667, 0.3333, 0.1722], ["N", 0.3333, 0.6667, 0.1722], ["N", 0.3333, 0.1667, 0.1722], ["N", 0.5, 0.5, 0.1722], ["N", 0.6667, 0.8333, 0.1722], ["N", 0.5, 0.0, 0.1722], ["N", 0.6667, 0.3333, 0.1722], ["N", 0.8333, 0.6667, 0.1722], ["N", 0.8333, 0.1667, 0.1722], ["Ga", 0.0, 0.5, 0.2121], ["Ga", 0.1667, 0.8333, 0.2121], ["Ga", 0.0, 0.0, 0.2121], ["Ga", 0.1667, 0.3333, 0.2121], ["Ga", 0.3333, 0.6667, 0.2121], ["Ga", 0.3333, 0.1667, 0.2121], ["Ga", 0.5, 0.5, 0.2121], ["Ga", 0.6667, 0.8333, 0.2121], ["Ga", 0.5, 0.0, 0.2121], ["Ga", 0.6667, 0.3333, 0.2121], ["Ga", 0.8333, 0.6667, 0.2121], ["Ga", 0.8333, 0.1667, 0.2121], ["N", 0.1667, 0.6667, 0.2252], ["N", 0.3333, 1.0, 0.2252], ["N", 0.1667, 0.1667, 0.2252], ["N", 0.3333, 0.5, 0.2252], ["N", 0.5, 0.8333, 0.2252], ["N", 0.5, 0.3333, 0.2252], ["N", 0.6667, 0.6667, 0.2252], ["N", 0.8333, 1.0, 0.2252], ["N", 0.6667, 0.1667, 0.2252], ["N", 0.8333, 0.5, 0.2252], ["N", 0.0, 0.8333, 0.2252], ["N", 1.0, 0.3333, 0.2252], ["H", 0.3333, 1.0, 0.2461], ["H", 0.1667, 0.1667, 0.2461], ["H", 0.3333, 0.5, 0.2461], ["H", 0.5, 0.8333, 0.2461], ["H", 0.6667, 0.6667, 0.2461], ["H", 0.6667, 0.1667, 0.2461], ["H", 0.8333, 0.5, 0.2461], ["H", 0.0, 0.8333, 0.2461], ["H", 1.0, 0.3333, 0.2461], ["B", 0.6186, 0.2243, 0.8387], ["B", 0.9515, 0.2397, 0.8849], ["O", 0.0925, 0.2841, 0.89], ["O", 0.7228, 0.3172, 0.6118], ["O", 0.6916, 0.1518, 0.8373], ["O", 0.9267, 0.6933, 0.7191], ["O", 0.9792, 0.7212, 0.9037], ["O", 0.5899, 0.0052, 0.7575], ["Sr", 0.6808, 0.2165, 0.9289], ["O", 0.9011, 0.9643, 0.6643], ["B", 0.4013, 0.5806, 0.8437], ["B", 0.4616, 0.3461, 0.9527], ["O", 0.0824, 0.3087, 0.7815], ["Sr", 0.4798, 0.3494, 0.8819], ["O", 0.0377, 0.1456, 0.6958], ["O", 0.6275, 0.8063, 0.7949], ["Sr", 0.2411, 0.3045, 0.7206], ["O", 0.9696, 0.4392, 0.9636], ["O", 0.1312, 0.2766, 0.6081], ["O", 0.106, 0.3214, 0.9638], ["Sr", 0.5382, 0.4016, 0.8066], ["B", 0.6714, 0.7214, 0.7825], ["O", 0.6733, 0.3171, 0.7766], ["O", 0.6513, 0.3461, 0.849], ["O", 0.0705, 0.6893, 0.8336], ["O", 0.6136, 0.1087, 0.7125], ["O", 0.3037, 0.7933, 0.7854], ["Sr", 0.4599, 0.7396, 0.7499], ["O", 0.3051, 0.1504, 0.8542], ["O", 0.3081, 0.6721, 0.9624], ["O", 0.1629, 0.8871, 0.7706], ["B", 0.6522, 0.0416, 0.7315], ["O", 0.9052, 0.6828, 0.6708], ["O", 0.3877, 0.6383, 0.7056], ["O", 0.4874, 0.5241, 0.8466], ["O", 0.8306, 0.0495, 0.8293], ["Sr", 0.9203, 0.4952, 0.6447], ["B", 0.1317, 0.9881, 0.7577], ["O", 0.7432, 0.2061, 0.6518], ["O", 0.4519, 0.2912, 0.7065], ["Sr", 0.1503, 0.6125, 0.7064], ["Sr", 0.6724, 0.6148, 0.6387], ["O", 0.008, 0.0247, 0.6097], ["O", 0.6662, 0.8023, 0.6124], ["O", 0.5049, 0.4794, 0.963], ["O", 0.3523, 0.9584, 0.8583], ["Sr", 0.8307, 0.0236, 0.7728], ["O", 0.8522, 0.1787, 0.9039], ["O", 0.3477, 0.2323, 0.9656], ["B", 0.3883, 0.9737, 0.8868], ["O", 0.3136, 0.4998, 0.7714], ["O", 0.6028, 0.7188, 0.6798], ["O", 0.089, 0.4564, 0.6692], ["B", 0.479, 0.6192, 0.6903], ["O", 0.4804, 0.1393, 0.8266], ["Sr", 0.8456, 0.9918, 0.9334], ["Sr", 0.7082, 0.7752, 0.8408], ["O", 0.0658, 0.3883, 0.7363], ["Sr", 0.2353, 0.6853, 0.8663], ["B", 0.2394, 0.3724, 0.7825], ["B", 0.8879, 0.7551, 0.8995], ["O", 0.7574, 0.0146, 0.7255], ["O", 0.519, 0.0689, 0.9631], ["B", 0.5014, 0.3931, 0.6866], ["O", 0.4625, 0.4828, 0.6128], ["O", 0.6556, 0.8306, 0.9598], ["O", 0.3292, 0.415, 0.9051], ["B", 0.3608, 0.013, 0.6226], ["Sr", 0.1442, 0.2339, 0.8382], ["O", 0.1645, 0.5553, 0.6021], ["Sr", 0.8996, 0.6891, 0.7661], ["Sr", 0.0531, 0.8777, 0.6401], ["O", 0.4808, 0.1026, 0.8963], ["O", 0.1402, 0.8466, 0.9642], ["Sr", 0.833, 0.8512, 0.7095], ["O", 0.5274, 0.3236, 0.9319], ["O", 0.9238, 0.2517, 0.8573], ["B", 0.0126, 0.0918, 0.6705], ["B", 0.2528, 0.8353, 0.7634], ["O", 0.4702, 0.9991, 0.6117], ["Sr", 0.5204, 0.1632, 0.6716], ["B", 0.0152, 0.7646, 0.8366], ["B", 0.371, 0.0842, 0.8462], ["O", 0.2573, 0.4999, 0.8399], ["O", 0.3178, 0.8597, 0.9033], ["B", 0.2083, 0.4124, 0.9], ["O", 0.8896, 0.6697, 0.6122], ["O", 0.8852, 0.4876, 0.6959], ["B", 0.7498, 0.2192, 0.6237], ["O", 0.299, 0.0798, 0.6092], ["O", 0.2836, 0.3006, 0.7975], ["Sr", 0.3279, 0.0436, 0.9368], ["O", 0.8556, 0.1914, 0.9635], ["O", 0.2364, 0.1072, 0.7476], ["O", 0.4569, 0.7257, 0.8471], ["O", 0.2843, 0.8207, 0.7378], ["B", 0.9823, 0.3193, 0.962], ["O", 0.3156, 0.9676, 0.6485], ["O", 0.9588, 0.8364, 0.8413], ["O", 0.6898, 0.7276, 0.7551], ["Sr", 0.2608, 0.4589, 0.6402], ["B", 0.0804, 0.1534, 0.6212], ["Sr", 0.4549, 0.637, 0.9336], ["B", 0.0073, 0.33, 0.7598], ["Sr", 0.4761, 0.1514, 0.745], ["O", 0.1909, 0.5251, 0.9043], ["B", 0.8162, 0.1502, 0.841], ["O", 0.9936, 0.9495, 0.7593], ["O", 0.8927, 0.7031, 0.9645], ["Sr", 0.1466, 0.5606, 0.8001], ["Sr", 0.6825, 0.9449, 0.6461], ["Sr", 0.5141, 0.9299, 0.8106], ["Sr", 0.1208, 0.6486, 0.9343], ["B", 0.0071, 0.8332, 0.9629], ["O", 0.9167, 0.4898, 0.7835], ["O", 0.5956, 0.408, 0.6681], ["O", 0.7981, 0.1433, 0.61], ["O", 0.1094, 0.1677, 0.6494], ["B", 0.8979, 0.6169, 0.6955], ["O", 0.7973, 0.7937, 0.8978], ["O", 0.8635, 0.2705, 0.7658], ["O", 0.4299, 0.4722, 0.6855], ["B", 0.8119, 0.3628, 0.7753], ["O", 0.0025, 0.9566, 0.9637], ["O", 0.7088, 0.6454, 0.7995], ["Sr", 0.8885, 0.267, 0.6971]]}, "structure_after_r2scan": {"lattice_angstrom": [[9.567, 5.524, 0.0], [-9.567, 5.524, 0.0], [0.0, 0.0, 48.969]], "sites_fractional": [["Ga", 0.0208, 0.5058, 0.5732], ["Ga", 0.1669, 0.8368, 0.5643], ["Ga", 0.9998, 0.0041, 0.5712], ["Ga", 0.1656, 0.3275, 0.5717], ["Ga", 0.3129, 0.6515, 0.5741], ["Ga", 0.3349, 0.1598, 0.5734], ["Ga", 0.4972, 0.4976, 0.5765], ["Ga", 0.6635, 0.8244, 0.5756], ["Ga", 0.4977, 0.9951, 0.5734], ["Ga", 0.6765, 0.3314, 0.574], ["Ga", 0.8433, 0.6657, 0.5753], ["Ga", 0.829, 0.1617, 0.5724], ["N", 0.1671, 0.6729, 0.5563], ["N", 0.3372, 0.9988, 0.5578], ["N", 0.1725, 0.1647, 0.5588], ["N", 0.3305, 0.4962, 0.56], ["N", 0.4913, 0.8227, 0.5623], ["N", 0.5046, 0.3303, 0.5624], ["N", 0.6709, 0.6605, 0.5614], ["N", 0.829, 0.9958, 0.5599], ["N", 0.6628, 0.1608, 0.5594], ["N", 0.8442, 0.4988, 0.5611], ["N", 0.9997, 0.8372, 0.5592], ["N", 0.9983, 0.329, 0.5599], ["Ga", 0.1671, 0.6658, 0.5178], ["Ga", 0.3362, 0.0021, 0.5186], ["Ga", 0.1681, 0.1668, 0.5197], ["Ga", 0.3339, 0.4999, 0.5205], ["Ga", 0.4986, 0.8313, 0.5215], ["Ga", 0.5012, 0.334, 0.5216], ["Ga", 0.667, 0.6655, 0.5216], ["Ga", 0.8315, 0.999, 0.5203], ["Ga", 0.666, 0.1663, 0.5201], ["Ga", 0.835, 0.5002, 0.521], ["Ga", 0.9972, 0.8332, 0.5191], ["Ga", 0.9994, 0.3326, 0.5201], ["N", 0.0, 0.5, 0.5069], ["N", 0.1667, 0.8333, 0.5069], ["N", 0.0, 0.0, 0.5069], ["N", 0.1667, 0.3333, 0.5069], ["N", 0.3333, 0.6667, 0.5069], ["N", 0.3333, 0.1667, 0.5069], ["N", 0.5, 0.5, 0.5069], ["N", 0.6667, 0.8333, 0.5069], ["N", 0.5, 0.0, 0.5069], ["N", 0.6667, 0.3333, 0.5069], ["N", 0.8333, 0.6667, 0.5069], ["N", 0.8333, 0.1667, 0.5069], ["Ga", 0.0, 0.5, 0.4669], ["Ga", 0.1667, 0.8333, 0.4669], ["Ga", 0.0, 0.0, 0.4669], ["Ga", 0.1667, 0.3333, 0.4669], ["Ga", 0.3333, 0.6667, 0.4669], ["Ga", 0.3333, 0.1667, 0.4669], ["Ga", 0.5, 0.5, 0.4669], ["Ga", 0.6667, 0.8333, 0.4669], ["Ga", 0.5, 0.0, 0.4669], ["Ga", 0.6667, 0.3333, 0.4669], ["Ga", 0.8333, 0.6667, 0.4669], ["Ga", 0.8333, 0.1667, 0.4669], ["N", 0.1667, 0.6667, 0.4538], ["N", 0.3333, 1.0, 0.4538], ["N", 0.1667, 0.1667, 0.4538], ["N", 0.3333, 0.5, 0.4538], ["N", 0.5, 0.8333, 0.4538], ["N", 0.5, 0.3333, 0.4538], ["N", 0.6667, 0.6667, 0.4538], ["N", 0.8333, 1.0, 0.4538], ["N", 0.6667, 0.1667, 0.4538], ["N", 0.8333, 0.5, 0.4538], ["N", 0.0, 0.8333, 0.4538], ["N", 1.0, 0.3333, 0.4538], ["Ga", 0.1667, 0.6667, 0.4139], ["Ga", 0.3333, 1.0, 0.4139], ["Ga", 0.1667, 0.1667, 0.4139], ["Ga", 0.3333, 0.5, 0.4139], ["Ga", 0.5, 0.8333, 0.4139], ["Ga", 0.5, 0.3333, 0.4139], ["Ga", 0.6667, 0.6667, 0.4139], ["Ga", 0.8333, 1.0, 0.4139], ["Ga", 0.6667, 0.1667, 0.4139], ["Ga", 0.8333, 0.5, 0.4139], ["Ga", 0.0, 0.8333, 0.4139], ["Ga", 1.0, 0.3333, 0.4139], ["N", 0.0, 0.5, 0.4008], ["N", 0.1667, 0.8333, 0.4008], ["N", 0.0, 0.0, 0.4008], ["N", 0.1667, 0.3333, 0.4008], ["N", 0.3333, 0.6667, 0.4008], ["N", 0.3333, 0.1667, 0.4008], ["N", 0.5, 0.5, 0.4008], ["N", 0.6667, 0.8333, 0.4008], ["N", 0.5, 0.0, 0.4008], ["N", 0.6667, 0.3333, 0.4008], ["N", 0.8333, 0.6667, 0.4008], ["N", 0.8333, 0.1667, 0.4008], ["Ga", 0.0, 0.5, 0.3608], ["Ga", 0.1667, 0.8333, 0.3608], ["Ga", 0.0, 0.0, 0.3608], ["Ga", 0.1667, 0.3333, 0.3608], ["Ga", 0.3333, 0.6667, 0.3608], ["Ga", 0.3333, 0.1667, 0.3608], ["Ga", 0.5, 0.5, 0.3608], ["Ga", 0.6667, 0.8333, 0.3608], ["Ga", 0.5, 0.0, 0.3608], ["Ga", 0.6667, 0.3333, 0.3608], ["Ga", 0.8333, 0.6667, 0.3608], ["Ga", 0.8333, 0.1667, 0.3608], ["N", 0.1667, 0.6667, 0.3477], ["N", 0.3333, 1.0, 0.3477], ["N", 0.1667, 0.1667, 0.3477], ["N", 0.3333, 0.5, 0.3477], ["N", 0.5, 0.8333, 0.3477], ["N", 0.5, 0.3333, 0.3477], ["N", 0.6667, 0.6667, 0.3477], ["N", 0.8333, 1.0, 0.3477], ["N", 0.6667, 0.1667, 0.3477], ["N", 0.8333, 0.5, 0.3477], ["N", 0.0, 0.8333, 0.3477], ["N", 1.0, 0.3333, 0.3477], ["H", 0.3333, 1.0, 0.3269], ["H", 0.1667, 0.1667, 0.3269], ["H", 0.3333, 0.5, 0.3269], ["H", 0.5, 0.8333, 0.3269], ["H", 0.6667, 0.6667, 0.3269], ["H", 0.6667, 0.1667, 0.3269], ["H", 0.8333, 0.5, 0.3269], ["H", 0.0, 0.8333, 0.3269], ["H", 1.0, 0.3333, 0.3269], ["Ga", 0.9987, 0.4985, 0.0007], ["Ga", 0.1679, 0.8371, 0.0023], ["Ga", 0.0009, 0.0008, 0.0013], ["Ga", 0.1654, 0.3361, 0.9994], ["Ga", 0.3323, 0.6724, 0.9982], ["Ga", 0.3345, 0.1755, 0.0008], ["Ga", 0.5, 0.5036, 0.0001], ["Ga", 0.6633, 0.836, 0.996], ["Ga", 0.5026, 0.0065, 0.9968], ["Ga", 0.6651, 0.3314, 0.0069], ["Ga", 0.8338, 0.6715, 0.0001], ["Ga", 0.8339, 0.1681, 0.0018], ["N", 0.1624, 0.6672, 0.0131], ["N", 0.3349, 0.0065, 0.0124], ["N", 0.1653, 0.1698, 0.0131], ["N", 0.3324, 0.5025, 0.0122], ["N", 0.5002, 0.8397, 0.0119], ["N", 0.5022, 0.3381, 0.0144], ["N", 0.667, 0.6706, 0.012], ["N", 0.8327, 0.0001, 0.0123], ["N", 0.6686, 0.1673, 0.0142], ["N", 0.8324, 0.5024, 0.0125], ["N", 1.0, 0.8352, 0.0151], ["N", 0.9998, 0.3352, 0.0148], ["Ga", 0.1669, 0.6666, 0.053], ["Ga", 0.3346, 0.0011, 0.0526], ["Ga", 0.1659, 0.1673, 0.053], ["Ga", 0.3326, 0.5006, 0.0524], ["Ga", 0.5005, 0.8344, 0.0517], ["Ga", 0.4989, 0.3342, 0.0542], ["Ga", 0.6667, 0.6682, 0.0522], ["Ga", 0.8324, 0.9987, 0.0525], ["Ga", 0.6664, 0.1644, 0.054], ["Ga", 0.8351, 0.5022, 0.0535], ["Ga", 0.0002, 0.8338, 0.0539], ["Ga", 0.0004, 0.3334, 0.0537], ["N", 0.0, 0.5, 0.0661], ["N", 0.1667, 0.8333, 0.0661], ["N", 0.0, 0.0, 0.0661], ["N", 0.1667, 0.3333, 0.0661], ["N", 0.3333, 0.6667, 0.0661], ["N", 0.3333, 0.1667, 0.0661], ["N", 0.5, 0.5, 0.0661], ["N", 0.6667, 0.8333, 0.0661], ["N", 0.5, 0.0, 0.0661], ["N", 0.6667, 0.3333, 0.0661], ["N", 0.8333, 0.6667, 0.0661], ["N", 0.8333, 0.1667, 0.0661], ["Ga", 0.0, 0.5, 0.1061], ["Ga", 0.1667, 0.8333, 0.1061], ["Ga", 0.0, 0.0, 0.1061], ["Ga", 0.1667, 0.3333, 0.1061], ["Ga", 0.3333, 0.6667, 0.1061], ["Ga", 0.3333, 0.1667, 0.1061], ["Ga", 0.5, 0.5, 0.1061], ["Ga", 0.6667, 0.8333, 0.1061], ["Ga", 0.5, 0.0, 0.1061], ["Ga", 0.6667, 0.3333, 0.1061], ["Ga", 0.8333, 0.6667, 0.1061], ["Ga", 0.8333, 0.1667, 0.1061], ["N", 0.1667, 0.6667, 0.1191], ["N", 0.3333, 1.0, 0.1191], ["N", 0.1667, 0.1667, 0.1191], ["N", 0.3333, 0.5, 0.1191], ["N", 0.5, 0.8333, 0.1191], ["N", 0.5, 0.3333, 0.1191], ["N", 0.6667, 0.6667, 0.1191], ["N", 0.8333, 1.0, 0.1191], ["N", 0.6667, 0.1667, 0.1191], ["N", 0.8333, 0.5, 0.1191], ["N", 0.0, 0.8333, 0.1191], ["N", 1.0, 0.3333, 0.1191], ["Ga", 0.1667, 0.6667, 0.1591], ["Ga", 0.3333, 1.0, 0.1591], ["Ga", 0.1667, 0.1667, 0.1591], ["Ga", 0.3333, 0.5, 0.1591], ["Ga", 0.5, 0.8333, 0.1591], ["Ga", 0.5, 0.3333, 0.1591], ["Ga", 0.6667, 0.6667, 0.1591], ["Ga", 0.8333, 1.0, 0.1591], ["Ga", 0.6667, 0.1667, 0.1591], ["Ga", 0.8333, 0.5, 0.1591], ["Ga", 0.0, 0.8333, 0.1591], ["Ga", 1.0, 0.3333, 0.1591], ["N", 0.0, 0.5, 0.1722], ["N", 0.1667, 0.8333, 0.1722], ["N", 0.0, 0.0, 0.1722], ["N", 0.1667, 0.3333, 0.1722], ["N", 0.3333, 0.6667, 0.1722], ["N", 0.3333, 0.1667, 0.1722], ["N", 0.5, 0.5, 0.1722], ["N", 0.6667, 0.8333, 0.1722], ["N", 0.5, 0.0, 0.1722], ["N", 0.6667, 0.3333, 0.1722], ["N", 0.8333, 0.6667, 0.1722], ["N", 0.8333, 0.1667, 0.1722], ["Ga", 0.0, 0.5, 0.2121], ["Ga", 0.1667, 0.8333, 0.2121], ["Ga", 0.0, 0.0, 0.2121], ["Ga", 0.1667, 0.3333, 0.2121], ["Ga", 0.3333, 0.6667, 0.2121], ["Ga", 0.3333, 0.1667, 0.2121], ["Ga", 0.5, 0.5, 0.2121], ["Ga", 0.6667, 0.8333, 0.2121], ["Ga", 0.5, 0.0, 0.2121], ["Ga", 0.6667, 0.3333, 0.2121], ["Ga", 0.8333, 0.6667, 0.2121], ["Ga", 0.8333, 0.1667, 0.2121], ["N", 0.1667, 0.6667, 0.2252], ["N", 0.3333, 1.0, 0.2252], ["N", 0.1667, 0.1667, 0.2252], ["N", 0.3333, 0.5, 0.2252], ["N", 0.5, 0.8333, 0.2252], ["N", 0.5, 0.3333, 0.2252], ["N", 0.6667, 0.6667, 0.2252], ["N", 0.8333, 1.0, 0.2252], ["N", 0.6667, 0.1667, 0.2252], ["N", 0.8333, 0.5, 0.2252], ["N", 0.0, 0.8333, 0.2252], ["N", 1.0, 0.3333, 0.2252], ["H", 0.3333, 1.0, 0.2461], ["H", 0.1667, 0.1667, 0.2461], ["H", 0.3333, 0.5, 0.2461], ["H", 0.5, 0.8333, 0.2461], ["H", 0.6667, 0.6667, 0.2461], ["H", 0.6667, 0.1667, 0.2461], ["H", 0.8333, 0.5, 0.2461], ["H", 0.0, 0.8333, 0.2461], ["H", 1.0, 0.3333, 0.2461], ["B", 0.6366, 0.2443, 0.8431], ["B", 0.9688, 0.2466, 0.8846], ["O", 0.1114, 0.3018, 0.8893], ["O", 0.7251, 0.3283, 0.6109], ["O", 0.7047, 0.168, 0.8444], ["O", 0.903, 0.6932, 0.7168], ["O", 0.0258, 0.7719, 0.9038], ["O", 0.5849, 0.0214, 0.7542], ["Sr", 0.6895, 0.2286, 0.9285], ["O", 0.8911, 0.9714, 0.6613], ["B", 0.4171, 0.598, 0.8442], ["B", 0.4634, 0.352, 0.9529], ["O", 0.1063, 0.3304, 0.7829], ["Sr", 0.4938, 0.368, 0.8832], ["O", 0.0329, 0.1399, 0.6947], ["O", 0.6193, 0.8119, 0.7932], ["Sr", 0.2269, 0.2863, 0.723], ["O", 0.9772, 0.4471, 0.9629], ["O", 0.1373, 0.2824, 0.6082], ["O", 0.1076, 0.3228, 0.9633], ["Sr", 0.5632, 0.4198, 0.8087], ["B", 0.6705, 0.7356, 0.7801], ["O", 0.6911, 0.3348, 0.7794], ["O", 0.6735, 0.3703, 0.8519], ["O", 0.069, 0.6706, 0.835], ["O", 0.619, 0.1383, 0.7108], ["O", 0.3196, 0.8343, 0.7924], ["Sr", 0.4576, 0.7607, 0.7494], ["O", 0.3193, 0.1711, 0.854], ["O", 0.3133, 0.6797, 0.9624], ["O", 0.1594, 0.9021, 0.7754], ["B", 0.6512, 0.0623, 0.7288], ["O", 0.9126, 0.6922, 0.6684], ["O", 0.3936, 0.6952, 0.7025], ["O", 0.499, 0.5364, 0.8468], ["O", 0.8054, 0.0429, 0.8259], ["Sr", 0.9381, 0.5092, 0.6431], ["B", 0.1399, 0.0024, 0.7597], ["O", 0.7446, 0.2203, 0.6512], ["O", 0.4531, 0.315, 0.7082], ["Sr", 0.1389, 0.6036, 0.7089], ["Sr", 0.684, 0.6394, 0.6379], ["O", 0.0146, 0.03, 0.6085], ["O", 0.6611, 0.8161, 0.6118], ["O", 0.5021, 0.485, 0.9627], ["O", 0.3613, 0.9752, 0.8588], ["Sr", 0.8227, 0.0276, 0.7703], ["O", 0.8702, 0.1989, 0.9039], ["O", 0.3481, 0.2357, 0.9651], ["B", 0.4042, 0.9897, 0.8868], ["O", 0.324, 0.5254, 0.7689], ["O", 0.5978, 0.7333, 0.6774], ["O", 0.0926, 0.4593, 0.6693], ["B", 0.4755, 0.6512, 0.6908], ["O", 0.5025, 0.1634, 0.8293], ["Sr", 0.8556, 0.0075, 0.9335], ["Sr", 0.7167, 0.7836, 0.8383], ["O", 0.0572, 0.3742, 0.7369], ["Sr", 0.2528, 0.7032, 0.8658], ["B", 0.2633, 0.4012, 0.7813], ["B", 0.9356, 0.8066, 0.8989], ["O", 0.7553, 0.0335, 0.7225], ["O", 0.5244, 0.0754, 0.9628], ["B", 0.4933, 0.4235, 0.6899], ["O", 0.4695, 0.4949, 0.6123], ["O", 0.6636, 0.8404, 0.9594], ["O", 0.3444, 0.4347, 0.9057], ["B", 0.3713, 0.0258, 0.6228], ["Sr", 0.1758, 0.2668, 0.8355], ["O", 0.1634, 0.558, 0.602], ["Sr", 0.9069, 0.7074, 0.7637], ["Sr", 0.0657, 0.891, 0.64], ["O", 0.4928, 0.1206, 0.896], ["O", 0.1427, 0.851, 0.964], ["Sr", 0.8235, 0.8609, 0.7069], ["O", 0.5343, 0.3312, 0.9329], ["O", 0.9416, 0.2306, 0.8563], ["B", 0.0075, 0.0913, 0.669], ["B", 0.2406, 0.8383, 0.771], ["O", 0.4744, 0.0045, 0.6109], ["Sr", 0.5311, 0.2052, 0.6711], ["B", 0.0085, 0.7411, 0.8377], ["B", 0.3867, 0.1047, 0.8472], ["O", 0.2751, 0.5223, 0.8382], ["O", 0.3447, 0.8749, 0.9033], ["B", 0.2218, 0.4284, 0.9003], ["O", 0.9011, 0.6819, 0.6106], ["O", 0.8795, 0.4921, 0.6934], ["B", 0.7521, 0.2308, 0.6233], ["O", 0.3028, 0.0841, 0.6085], ["O", 0.3186, 0.3337, 0.7944], ["Sr", 0.334, 0.0495, 0.9362], ["O", 0.8576, 0.199, 0.9635], ["O", 0.252, 0.1081, 0.7477], ["O", 0.4759, 0.7422, 0.8489], ["O", 0.2247, 0.7611, 0.7485], ["B", 0.9863, 0.3252, 0.9619], ["O", 0.3346, 0.9915, 0.6492], ["O", 0.9479, 0.8097, 0.8415], ["O", 0.6969, 0.7562, 0.7528], ["Sr", 0.2682, 0.4639, 0.6412], ["B", 0.0851, 0.1572, 0.6207], ["Sr", 0.4626, 0.6532, 0.933], ["B", 0.0165, 0.336, 0.7625], ["Sr", 0.5007, 0.194, 0.7461], ["O", 0.2019, 0.5401, 0.9038], ["B", 0.8179, 0.1463, 0.8419], ["O", 0.0054, 0.9769, 0.7591], ["O", 0.8949, 0.7055, 0.9638], ["Sr", 0.1644, 0.5867, 0.7975], ["Sr", 0.6617, 0.952, 0.6459], ["Sr", 0.5357, 0.9531, 0.8143], ["Sr", 0.1297, 0.658, 0.9341], ["B", 0.0088, 0.836, 0.9628], ["O", 0.9354, 0.5137, 0.7801], ["O", 0.575, 0.4417, 0.6686], ["O", 0.799, 0.1534, 0.6097], ["O", 0.1129, 0.1659, 0.6489], ["B", 0.8916, 0.6221, 0.6933], ["O", 0.844, 0.8433, 0.8967], ["O", 0.8774, 0.2815, 0.7715], ["O", 0.4226, 0.502, 0.6936], ["B", 0.8293, 0.3806, 0.7771], ["O", 0.0037, 0.9591, 0.9635], ["O", 0.7107, 0.6582, 0.7959], ["Sr", 0.8888, 0.2703, 0.695]]}, "definitions": "The barrier for holes is the channel's valence edge less the insulator's, and that for electrons is the insulator's conduction edge less the channel's. By our own rule, the glass's valence edge passes over one filled level for every 20 anions, which in oxides usually puts it 0.2 to 0.7 eV under the highest, and with nitrogen can put it further. Its conduction edge passes over up to as many empty levels that are spread over fewer than ten atoms.", "run_times": ["r²SCAN and HSE06 on the channel's crystal (4 atoms): 11 s on 16 vCPUs (Intel Xeon).", "melt, quench and vibrations of the glass with PET-MAD, 6 runs (117 atoms): 2,378 to 2,568 s each on 4 vCPUs (AMD EPYC).", "r²SCAN relaxation of the glass in the DFT code, 6 runs (117 atoms): 240 to 799 s each on 16 vCPUs (AMD EPYC, Intel Xeon).", "levels of the glass in the DFT code, once with HSE06 and twice with dielectric-dependent PBE0, 6 runs (117 atoms): 255 to 711 s each on 16 vCPUs (AMD EPYC, Intel Xeon).", "melt and quench of the insulator on the channel with PET-MAD, 10 runs (294 atoms): 847 to 1,697 s each on 16 vCPUs (AMD EPYC, Intel Xeon).", "r²SCAN relaxation of the stack in the DFT code, 10 runs (384 atoms): 709 to 1,377 s each on 16 vCPUs (Intel Xeon)."]}